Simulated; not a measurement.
{"series": "Asymmetric high-angle grain boundaries in Ni3Si (L12)", "what_changes": "the misorientation and the plane, drawn at random from those that fit a small cell, and not from a real film's", "about": "These values are gathered from the members' own records, and the series may have further members that aren't given here. A pair of members is compared in the methods that have both. The methods disagree on it if two put it in opposite orders, each by more than any stated margin, and it's otherwise too close to tell if one is within that margin. Signs are counted likewise. A percentage is null where the mean size is within the margin. Agreement between methods doesn't show that they're right.", "quantities": [{"quantity": "the specific resistance at 300 K, in fΩ m²", "methods_and_checks": ["Plane-wave DFT, of one flat boundary in a small repeat, which r²SCAN relaxed from learned potentials' proposals. A resistance is from the Landauer transmission, and leaves out the perfect crystals' ballistic one. We found no usable measurement of the resistance of a boundary or fault in such a compound. On elemental metals' clean boundaries this method missed its lab check, as in earlier studies, since real polycrystals resisted up to several times as much. These energies haven't been compared with measurements."], "members": [{"member": "asymmetric 27.8° boundary (2 -8 7)/(-10 4 1) (Σ13)", "note": "Atoms in the middle between the two boundaries lie up to 0.2 Å from the crystal's sites, so the junction is strained where it meets the perfect crystals, and a longer cell may give other values.", "r²SCAN": 7.63, "PBEsol": 8.62, "LAK": 6.48}, {"member": "asymmetric 43.2° boundary (5 -8 4)/(-10 -2 1) (Σ35)", "note": "Atoms in the middle between the two boundaries lie up to 0.2 Å from the crystal's sites, so the junction is strained where it meets the perfect crystals, and a longer cell may give other values. In r²SCAN another form, within 0.03 J/m² of this one, resists 23% less. Moments lower the cell by 0.02 eV in r²SCAN (with up to 0.2 μB). Not every method gains by them, so they may be a functional's error. The energy takes that state, unrelaxed, but the structure and the resistance are those of the higher state without spin.", "r²SCAN": 9.24, "PBEsol": 10.5, "LAK": 7.89}, {"member": "asymmetric 48.2° boundary (5 -7 1)/(-1 -1 1) (Σ15)", "note": "In r²SCAN another form, within 0.04 J/m² of this one, resists 12% less.", "r²SCAN": 10.1, "PBEsol": 11.0, "LAK": 8.86}, {"member": "asymmetric 50.1° boundary (2 -3 0)/(-2 8 -7) (Σ39)", "r²SCAN": 8.03, "PBEsol": 9.07, "LAK": 6.81}, {"member": "asymmetric 61.9° boundary (1 -5 5)/(-7 -1 1) (Σ17)", "note": "In r²SCAN another form, within 0.04 J/m² of this one, resists 26% less. In r²SCAN, for the cell, the program warned of unconfirmed nonmagnetic state.", "r²SCAN": 11.5, "PBEsol": 13.0, "LAK": 10.2}], "agreement": {"margin": 0.4, "all methods": {"on_each_member's_sign": {"agree": 5, "disagree": 0}, "on_each_pair's_order": {"agree": 9, "disagree": 0, "too_close_to_tell": 1}}, "PBEsol against r²SCAN": {"on_each_member's_sign": {"agree": 5, "disagree": 0}, "on_each_pair's_order": {"agree": 9, "disagree": 0, "too_close_to_tell": 1}, "mean_difference": 1.14, "mean_absolute_difference_as_percent_of_the_mean_size": 12.2, "mean_absolute_difference_in_changes_between_members_as_percent_of_their_mean_size": 15.0}, "LAK against r²SCAN": {"on_each_member's_sign": {"agree": 5, "disagree": 0}, "on_each_pair's_order": {"agree": 9, "disagree": 0, "too_close_to_tell": 1}, "mean_difference": -1.25, "mean_absolute_difference_as_percent_of_the_mean_size": 13.5, "mean_absolute_difference_in_changes_between_members_as_percent_of_their_mean_size": 4.9}}}, {"quantity": "the energy, in J/m²", "methods_and_checks": ["Plane-wave DFT, of one flat boundary in a small repeat, which r²SCAN relaxed from learned potentials' proposals. A resistance is from the Landauer transmission, and leaves out the perfect crystals' ballistic one. We found no usable measurement of the resistance of a boundary or fault in such a compound. On elemental metals' clean boundaries this method missed its lab check, as in earlier studies, since real polycrystals resisted up to several times as much. These energies haven't been compared with measurements."], "members": [{"member": "asymmetric 27.8° boundary (2 -8 7)/(-10 4 1) (Σ13)", "note": "Atoms in the middle between the two boundaries lie up to 0.2 Å from the crystal's sites, so the junction is strained where it meets the perfect crystals, and a longer cell may give other values.", "r²SCAN": 1.38, "PBEsol": 1.4, "RPBE": 1.11}, {"member": "asymmetric 43.2° boundary (5 -8 4)/(-10 -2 1) (Σ35)", "note": "Atoms in the middle between the two boundaries lie up to 0.2 Å from the crystal's sites, so the junction is strained where it meets the perfect crystals, and a longer cell may give other values. In r²SCAN another form, within 0.03 J/m² of this one, resists 23% less. Moments lower the cell by 0.02 eV in r²SCAN (with up to 0.2 μB). Not every method gains by them, so they may be a functional's error. The energy takes that state, unrelaxed, but the structure and the resistance are those of the higher state without spin.", "r²SCAN": 1.52, "PBEsol": 1.58, "RPBE": 1.23}, {"member": "asymmetric 48.2° boundary (5 -7 1)/(-1 -1 1) (Σ15)", "note": "In r²SCAN another form, within 0.04 J/m² of this one, resists 12% less.", "r²SCAN": 1.35, "PBEsol": 1.4, "RPBE": 1.09}, {"member": "asymmetric 50.1° boundary (2 -3 0)/(-2 8 -7) (Σ39)", "r²SCAN": 1.5, "PBEsol": 1.52, "RPBE": 1.21}, {"member": "asymmetric 61.9° boundary (1 -5 5)/(-7 -1 1) (Σ17)", "note": "In r²SCAN another form, within 0.04 J/m² of this one, resists 26% less. In r²SCAN, for the cell, the program warned of unconfirmed nonmagnetic state.", "r²SCAN": 1.1, "PBEsol": 1.11, "RPBE": 0.92}], "agreement": {"margin": 0.03, "all methods": {"on_each_member's_sign": {"agree": 5, "disagree": 0}, "on_each_pair's_order": {"agree": 8, "disagree": 0, "too_close_to_tell": 2}}, "PBEsol against r²SCAN": {"on_each_member's_sign": {"agree": 5, "disagree": 0}, "on_each_pair's_order": {"agree": 8, "disagree": 0, "too_close_to_tell": 2}, "mean_difference": 0.032, "mean_absolute_difference_as_percent_of_the_mean_size": 2.3, "mean_absolute_difference_in_changes_between_members_as_percent_of_their_mean_size": 13.1}, "RPBE against r²SCAN": {"on_each_member's_sign": {"agree": 5, "disagree": 0}, "on_each_pair's_order": {"agree": 8, "disagree": 0, "too_close_to_tell": 2}, "mean_difference": -0.258, "mean_absolute_difference_as_percent_of_the_mean_size": 18.8, "mean_absolute_difference_in_changes_between_members_as_percent_of_their_mean_size": 25.3}}}]}